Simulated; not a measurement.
{"formula": "Rb2SiBrCl5", "space_group": "I4mm", "property": "orbital make-up of the electronic states", "method": {"name": "r²SCAN+rVV10, with Löwdin's projections of the states", "program": "our DFT code", "known_error": "In our tests on 61 crystals, our DFT code and VASP agreed within 0.05 eV on a centre and 1 point on a share nine times in ten, but another choice of orbitals often changes a share by 10 to 60% of itself, and typically moves a centre by 0.1 eV, or by 0.3 for an early metal's d and 0.7 for a metal's p."}, "notes": ["Our DFT code projects the states on free atoms' orbitals, made orthogonal by Löwdin's method, and our own script averages over energy, so counts and shares are approximate.", "A shell's centre is the mean energy of the middle 80% of its filled states, over all its element's atoms, and its marks are the means around their 10% and 90% points. Its count includes its share of the bonds, so a formally empty shell has one too.", "Energies are from the valence-band top, and states are counted down to −17 eV. A shell may have gaps between its marks, so its centre is a mean and needn't be a level. Weight in a distant band can pull a mark far out, and the centre too.", "The shares of the highest filled and the lowest empty state are means over any states that are degenerate with them. Those within 0.3 eV can differ, since a flatter band nearby can outweigh that state.", "These states are calculated without spin–orbit coupling, which would split Br 4p and Rb 4p.", "The remaining notes are on the crystal's structure and ground state.", "The gap of a halide in r²SCAN+rVV10 is typically 25 to 35% too narrow, by our tests."], "caution": "Some of these results are doubtful; see the notes after them.", "values": {"filled_shells": {"Rb 4p": {"electrons_per_atom": 6.0, "centre_eV": -8.91, "lower_mark_eV": -9.0, "upper_mark_eV": -8.9}, "Si 3p": {"electrons_per_atom": 2.1, "centre_eV": null, "lower_mark_eV": null, "upper_mark_eV": -4.0}, "Br 4p": {"electrons_per_atom": 5.4, "centre_eV": -1.18, "lower_mark_eV": -3.6, "upper_mark_eV": -0.2}, "Cl 3p": {"electrons_per_atom": 5.5, "centre_eV": -2.03, "lower_mark_eV": -4.5, "upper_mark_eV": -0.7}}, "shares_within_0.3_eV_of_the_valence_band_top_percent": {"Br 4p": 55, "Cl 3p": 44, "the rest": 1}, "shares_within_0.3_eV_of_the_conduction_band_bottom_percent": {"Cl 3p": 33, "Br 4p": 8, "Si 3p": 1, "the rest": 57}, "shares_of_the_highest_filled_state_percent": {"Br 4p": 57, "Cl 3p": 43}, "shares_of_the_lowest_empty_state_percent": {"Cl 3p": 33, "Br 4p": 8, "the rest": 59}}, "structure": {"cell": {"a": 6.971, "c": 9.826}, "sites": [["Rb", "4b", 0, 0.5, 0], ["Si", "2a", 0, 0, 0.2477], ["Br", "2a", 0, 0, 0.4947], ["Cl", "2a", 0, 0, 0.0217], ["Cl", "8c", 0.2256, 0.2256, 0.2497]], "relaxed_in": "r²SCAN+rVV10", "starting_structure": "a calculated one from the Alexandria database"}, "ground_state": {"method": "r²SCAN+rVV10", "program": "our DFT code", "energy_above_hull_meV_per_atom": 18, "magnetic_order": "none"}, "notes_on_the_results": {"notes": ["Part of Si 3p lies far down, among the s bands, which pull its lower mark down to −14.6 eV, and can pull its centre too, which comes out at −7.93 eV, so neither is given as a value.", "The highest energy at which Rb 4p holds most of the states is −8.81 eV, and the next band begins 1.40 eV above that.", "The rest of the states lies in shells that aren't named, such as most elements' outer s, or in no orbital, as between the atoms. At the conduction-band bottom it is so large that the named shells are a poor description. Most metals' empty p shells aren't projected on, so their neighbours' counts and shares take in part of that weight."]}, "run_times": {"this_property": ["Our DFT code, r²SCAN+rVV10 single point with density of states (9 atoms, 5×5×5 k-mesh, 11×11×11 k-mesh for the density of states): 23 s on 16 vCPUs (Intel Xeon)."]}}